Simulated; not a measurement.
{"formula": "KLiPbF6", "space_group": "P-31c", "property": "spin–orbit splittings at the band edges", "method": {"name": "r²SCAN with spin–orbit coupling", "program": "dft", "known_error": "In our tests on 11 semiconductors with no atom heavier than tellurium, r²SCAN's split-off energies were typically 5% under the measured ones (in Carrier and Wei, arXiv:cond-mat/0403409), while its gaps are usually too narrow, and its spin splittings have had only one test against measurement (Sakano et al., arXiv:1205.3005)."}, "notes": ["The bands, and so the gap, were made self-consistent with spin–orbit coupling, with no atom moved.", "The crystal has an inversion, which with time reversal keeps every level twofold, so no band's spins are split.", "The remaining notes are on the crystal's structure and ground state.", "The gap of a halide in r²SCAN is typically 25 to 35% too narrow, by our tests."], "values": {"r²SCAN_gap_without_the_coupling_eV": 4.45, "r²SCAN_gap_with_the_coupling_eV": 4.46, "valence_top_at": "Γ", "conduction_bottom_at": "Γ", "valence_spin_splitting_meV": 0, "valence_spin_splitting_coefficient_α_eV_Å": 0, "conduction_spin_splitting_meV": 0, "conduction_spin_splitting_coefficient_α_eV_Å": 0}, "structure": {"cell": {"a": 5.433, "c": 11.491}, "sites": [["K", "2b", 0, 0, 0], ["Li", "2c", "1/3", "2/3", 0.25], ["Pb", "2d", "2/3", "1/3", 0.25], ["F", "12i", 0.0048, 0.3747, 0.1508]], "relaxed_in": "r²SCAN", "starting_structure": "a calculated one from the Alexandria database"}, "ground_state": {"method": "r²SCAN", "program": "dft", "energy_above_hull_meV_per_atom": 16, "magnetic_order": "none"}, "notes_on_the_results": {"notes": ["Without the coupling, neither edge is a threefold level that lies clear of the other bands, so no split-off energy is given."]}, "run_times": {"this_property": ["r²SCAN+SOC single point with band energies (18 atoms, 48 k-points, with a search for the band edges over many further k-points): 14 s on 16 vCPUs (AMD EPYC)."]}}